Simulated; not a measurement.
{"formula": "Ru2TiSn", "space_group": "P4/mmm", "property": "Mössbauer parameters", "of": {"nucleus": "99Ru"}, "method": {"name": "r²SCAN", "program": "dft", "known_error": "In our tests its isomer shifts missed 11 measured ones by 0.06 mm/s on average, of a range of 1.9."}, "notes": ["The parameters are for atoms at rest. Velocities are for the γ ray of 89.4 keV. The coupling is eQVzz, for the excited level's tabulated quadrupole moment Q of +231 mb (Stone, IAEA, INDC(NDS)-0833, 2021).", "The isomer shift is against Ru metal, from the density at the nucleus by a straight line that is fitted to the measured shifts of 11 sites. Four of those are complex ions, which we calculated in salts of our own choice. We haven't compared this nucleus's calculated couplings with measured ones.", "Spin–orbit coupling is left out, which can move the gradients at and beside Sn. In our tests it moved some heavy elements' by next to nothing, and Bi's in Bi₂Se₃ by over half.", "Where the asymmetry is near 1, the signs and Vzz's axis say little."], "values": {"sites": {"Ru": {"isomer_shift_mm_per_s": -0.47, "quadrupole_coupling_mm_per_s": -0.2, "Vzz_1e21_V_per_m2": -2.6, "asymmetry": 0.91, "Vzz_axis": "at right angles to c"}}}, "structure": {"cell": {"a": 4.381, "c": 3.193}, "sites": [["Ru", "2e", 0, 0.5, 0.5], ["Ti", "1a", 0, 0, 0], ["Sn", "1c", 0.5, 0.5, 0]], "relaxed_in": "r²SCAN", "starting_structure": "a calculated one from the Open Quantum Materials Database"}, "ground_state": {"method": "r²SCAN", "program": "dft", "energy_above_hull_meV_per_atom": 88, "magnetic_order": "none"}, "notes_on_the_results": {"notes": ["By Löwdin's projections, Ru's d orbitals hold 7.57 electrons, and dxy + dx²−y² − (dxz + dyz)/2 − dz² is −0.07, with z along the axis of Vzz. These counts move charge from anions to cations, so they compare only between sites with like neighbours, and to about 0.03 electron. A positive imbalance makes Vzz more positive, but uneven p orbitals, which aren't counted, often outweigh it.", "The remaining notes are on the crystal's structure and ground state.", "The crystal lies 88 meV per atom above another structure of this formula, one from the Materials Project in space group Fm-3m."]}, "run_times": {"this_property": ["r²SCAN single point with electric field gradients (4 atoms, 16,200 k-points): 16 s on 16 vCPUs (AMD EPYC).", "r²SCAN single point with electric field gradients (4 atoms, 6,084 k-points): 12 s on 4 vCPUs (AMD EPYC).", "r²SCAN single point (4 atoms, 3,388 k-points): 17 s on 4 vCPUs (AMD EPYC).", "Together these used 6.2 vCPU-minutes."]}}